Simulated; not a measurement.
{"formula": "CsFeI4", "space_group": "P2_1/c", "property": "effective masses", "method": {"name": "r²SCAN+U+rVV10 without spin–orbit coupling or phonons, as the bare bands' conductivity masses, averaged over each edge's carriers at 300 K", "program": "The DFT code and BoltzTraP2 26.3.1"}, "notes": ["A carrier's mass is the harmonic mean over directions.", "The distance to the next band is the least at one k-point, among the states within 0.1 eV of the edge.", "Spin–orbit coupling on its heavy atoms can change the masses markedly.", "The moments are held in their order, which a real crystal may have lost at 300 K. Another order, even of nearly the same energy, can halve or double a heavy mass.", "These masses can depend strongly on the U, and with the same U two codes differed by a quarter in one of our tests. Real carriers in such a crystal may hop as small polarons, which are left out.", "The remaining notes are on the crystal's structure and ground state.", "In our tests on five chlorides and bromides, the gap in r²SCAN with a U was up to 1.5 eV too narrow.", "With spin–orbit coupling a gap in r²SCAN+U+rVV10 is usually too narrow, so it needn't be nearer the real one than the gap without.", "r²SCAN+U+rVV10 can choose the wrong magnetic order, or give one to a crystal that really has none."], "caution": "Some of these results are doubtful; see the notes after them.", "values": {"electron_mass_mₑ": 18, "electron_masses_by_direction_mₑ": {"along b": 8.9, "at 9° from [101]": 31, "at 17° from [10−1]": 42}, "electron_density_of_states_mass_mₑ": 7.1, "effective_density_of_conduction_states_at_300_K_per_cm3": 4.8e+20, "distance_to_the_next_conduction_band_of_its_spin_eV": 0.0, "hole_mass_mₑ": 2.5, "hole_masses_by_direction_mₑ": {"along c": 0.91, "normal to the bc plane": 15, "along b": 23}, "hole_density_of_states_mass_mₑ": 4.3, "effective_density_of_valence_states_at_300_K_per_cm3": 2.2e+20, "distance_to_the_next_valence_band_of_its_spin_eV": 0.0}, "structure": {"cell": {"a": 7.199, "b": 18.266, "c": 8.231, "beta": 107.06}, "sites": [["Cs", "4e", 0.1835, 0.1333, 0.2973], ["Fe", "4e", 0.1887, 0.6271, 0.795], ["I", "4e", 0.1795, 0.1521, 0.7979], ["I", "4e", 0.274, 0.5526, 0.0719], ["I", "4e", 0.2748, 0.5518, 0.5662], ["I", "4e", 0.3651, 0.7494, 0.8477]], "relaxed_in": "r²SCAN+U+rVV10 (U = 2.5 eV on Fe)", "starting_structure": "a measured one from the Crystallography Open Database"}, "ground_state": {"method": "r²SCAN+U+rVV10", "program": "dft", "energy_above_hull_meV_per_atom": 24, "magnetic_order": "antiferromagnetic"}, "notes_on_the_results": {"notes": ["The magnetic cell is twice as large as the crystal's primitive cell. That folds the bands, so the next band can be the same one, brought from another wavevector.", "The remaining notes are on the crystal's structure and ground state.", "A non-collinear magnetic order, of which none was calculated, is likely to be lower.", "In its magnetic order, a distortion shifts atoms by up to 0.01 Å, which is averaged out in the structure that is given.", "The ground state's band edges weren't searched for again with spin–orbit coupling, so its gap with that may be too wide."], "on_the_method": {"known_error": "We have no test on magnets or on bands as narrow as its electrons', whose masses depend strongly on the functional and the U, and whose real carriers often hop as small polarons."}}, "run_times": {"this_property": ["r²SCAN+U+rVV10 single point with band energies, 9 runs (48 atoms, 24 k-points, spin-polarised): from 85 s (bands at 1 k-point) to 23 min (bands at 160 k-points) on 16 vCPUs (AMD EPYC), summing to 2.3 h.", "BoltzTraP2, band interpolation and Boltzmann transport (48 atoms, 60 bands, 353 irreducible k-points): 9 s on 4 vCPUs (AMD EPYC).", "Together these used 38 vCPU-hours."]}}